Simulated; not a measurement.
{"defect": "interstitial H", "place": "5.8 Å into the amorphous SiO₂ from interface 2, relaxed Si₀.₇₅Ge₀.₂₅(001) under SiO₂", "stack": "SiO₂ on relaxed Si₀.₇₅Ge₀.₂₅(001)", "series": ["interstitial H beside site 153 in a stack of SiO₂ on relaxed Si₀.₅Ge₀.₅(001), and in stacks of the same bonding, by the channel's share of Ge"], "model": "The clean cell has 212 atoms and is 11.0 × 11.0 Å in the plane. It repeats 18 Å of Si₀.₇₅Ge₀.₂₅ and 12 Å of amorphous SiO₂, with no vacuum. In the plane the Si₀.₇₅Ge₀.₂₅ has r²SCAN's lattice constant (a = 5.495 Å). The alloy is ordered, but its atoms that bond to the film's anions are all Si, and those that bear H are Ge. Its band edges are those of a 16-atom cell of another order, which in r²SCAN lay within 0.06 eV (about 10% of the gap) of the mean of six random 64-atom ones. The film is one small, fully bonded network of about 2.3 g/cm³, which stands in for the glass. The channel's atoms with one, two and three bonds to O number 5, 2 and 1 at interface 1, and 4, 3 and 2 at interface 2. The cell has the bonds of a model of SiO₂ on relaxed Si₀.₅Ge₀.₅(001). That is one of 48 networks that were annealed by switching bonds under a model of springs, with four H atoms on chosen sorts of site. The learned potential PET-MAD relaxed the lowest, and r²SCAN chose among eight for a low energy, a clean gap, a small field in the channel and a usual density. The cell was aged until 47 anneals and pushes with PET-MAD proposed nothing that r²SCAN put 0.01 eV lower. r²SCAN then relaxed its atoms and its period. A real interface has many local structures, and this is only one. The alloy's order has two planes of pure Si and two of half Ge in turn, which a trend with depth will follow.", "method": "Plane-wave PAW DFT in our DFT code, with waves that fade out about a cutoff of 510 eV and end at 561, the one k-point (¼, ¼, ¼) and 0.01 eV of Gaussian smearing. The meta-GGA r²SCAN and the screened hybrid HSE06 each relaxed all the atoms, at a fixed lattice. The learned potential PET-MAD, which knows no charge, relaxed 74 starts near this site and proposed 25 forms. Rough neutral single points, and then the relaxed states' orbitals, suggested which charges could be stable with the Fermi level between about -1.6 and 2.6 eV on HSE06's scale below. No charge past ±4 was tried, nor past ±2 in a cell that differs from the clean one only by an O atom or an added H. r²SCAN relaxed the likeliest forms, and some that were built by rule, with the charge +1, 0 or −1. In each charge that it held, it also relaxed any new form among the lowest two that another learned potential found from those forms and 32 or more distortions. That search had two rounds, whose starts and forms are counted together, repeats included. The second had more and other distortions, and handed up to twice as many forms to r²SCAN. HSE06 relaxed the lowest of them and further starts, with the charge +1, 0 or −1. Each charge's lowest state was then solved again, in every functional, with a free spin and a search for lower electronic states. A charge counts only if it stays at the defect. Its periodic images are removed by this study's own solution of Komsa and Pasquarello's model, with a Gaussian charge and a fitted dipole between layers of calculated permittivity, lined up at the far atoms. As a check, HSE06 relaxed each state again in a cell of twice the area, without that search. A layer's band edges are calculated apart, in the same functional on a k-mesh, and lined up by the potential at its inner atoms. They are the bulk material's, and lack a thin layer's confinement, though a monolayer's are those of the lone sheet. A crystal's have r²SCAN's shift from spin–orbit coupling, which nothing else has, and a glass's lie in the tails of its bands. No energy has vibrations or temperature.", "known_errors": "Against 10 measured levels of dangling bonds at Si and SiC under SiO₂, HSE06 was 0.58 eV off on average (28% of the gap). That failed our check, as it did no better between like cases than predicting no change. On Si its +1/0 levels were on average 0.31 eV too low (28%), and its 0/−1 levels 0.13 eV too high (12%). On SiC those of a C adatom over a second-layer C, which may not be the measured centre, were 2.01 eV too high (62%). Against 46 measured levels of main-group defects in bulk crystals, placed in the middle of such stacks' channels, HSE06 gave a value for 43, and was 0.13 eV off on average (7% of the gap). That missed our marks, but beat predicting no change between like cases. Against 24 measured levels of transition metals placed likewise, HSE06 was 0.18 eV off on average (13% of the gap). That passed our check. Against 9 measured levels in insulators, which are less surely assigned, HSE06 gave a value for 7, and was 0.54 eV off on average (8% of the insulator's calculated gap), mostly too low. That missed our marks, but beat predicting no change between like cases. Against 36 measured valence offsets at insulators, HSE06 was 0.73 eV off on average (36% of their size), mostly too low. That missed our marks, but beat predicting no change between like cases. HSE06's isotropic hyperfine couplings were a median of 22% from 9 measured ones. That missed our marks, but beat predicting no change between like cases. A 4×4 k-mesh moved r²SCAN's formation energies of seven defects by up to 0.03 eV (about 1%) in a stack on Si that is 12 Å wide, and a Si vacancy's by 0.18 eV (about 5%) in one of 11 Å. The search for forms had one round unless the method says two, and it can miss a lower one, above all in a glass. After one round, a harder search put some charge over 0.1 eV lower in r²SCAN in 18 of 70 random defects, by 0.55 eV on average (19% of those formation energies) and up to 1.3. After two, a third round did so in 8 of 50 others, by 0.47 eV on average (23% of those formation energies) and up to 1.0. A state with fewer than two unpaired electrons had our DFT code's light search for lower electronic states, and its standard one lowered none of 180 such states. In 139 defects, VASP's r²SCAN levels on the same structures differed by 0.02 eV on average (0.8% of the first layer's HSE06 gap).", "notes": ["The defect may have further levels in its own layer's wider gap, since a charge whose orbital lies in the bands of Si₀.₇₅Ge₀.₂₅ can't be kept on it here.", "In charge +1 it lies 5.5 Å into the amorphous SiO₂ from interface 1, relaxed Si₀.₇₅Ge₀.₂₅(001) under SiO₂.", "In charge −1 it lies 5.1 Å into the amorphous SiO₂ from interface 1, relaxed Si₀.₇₅Ge₀.₂₅(001) under SiO₂.", "At a level outside the gap of Si₀.₇₅Ge₀.₂₅, one of the two charges would in time give its carrier to those bands. It stays at the defect here, since this thin cell's gap is wider or its own atoms hold it."], "conventions": "Edges, levels and orbitals count from each functional's own valence edge of Si₀.₇₅Ge₀.₂₅, where that layer comes nearest to the defect. A formation energy has the Fermi level there, and exchanges atoms with H₂ molecules. Atoms keep their numbers in the clean stack. The near atoms' places count from the defect's centre, with z across the layers. Each is at its periodic image nearest that, so a bond may cross the cell's edge. An IAO charge is an atom's charge in our DFT code's intrinsic atomic orbitals. A distortion includes any shift of whole layers against each other, which so small a cell can exaggerate.", "band_edges_eV": {"HSE06": {"Si₀.₇₅Ge₀.₂₅": {"valence": 0.0, "conduction": 1.01}, "amorphous SiO₂": {"valence": -4.1, "conduction": 3.37}}, "HISS": {"Si₀.₇₅Ge₀.₂₅": {"valence": 0.0, "conduction": 1.27}, "amorphous SiO₂": {"valence": -4.63, "conduction": 3.92}}, "TASK": {"Si₀.₇₅Ge₀.₂₅": {"valence": 0.0, "conduction": 0.94}, "amorphous SiO₂": {"valence": -3.88, "conduction": 4.62}}, "r²SCAN": {"Si₀.₇₅Ge₀.₂₅": {"valence": 0.0, "conduction": 0.67}, "amorphous SiO₂": {"valence": -3.5, "conduction": 2.87}}, "G₀W₀ from HSE06, in the bulk crystal, on HSE06's scale, with no like correction to the defect's levels": {"known_error": "G₀W₀'s edges aren't shown to be better than the hybrids'. It has no vertex terms or vibrations, its gap of Si is 1.41 eV, or 26% over the 1.12 measured at room temperature, and a start from r²SCAN made seven crystals' gaps 6 to 15% narrower.", "Si₀.₇₅Ge₀.₂₅": {"valence": -0.55, "conduction": 0.72}}}, "lowest held charges as the Fermi level rises through the gap of Si₀.₇₅Ge₀.₂₅": {"HSE06": ["+1", "−1"], "HISS": ["+1", "−1"], "TASK": ["+1", "−1"], "r²SCAN": ["+1", "−1"]}, "charge_transition_levels": [{"charges": "+1/0", "eV": {"HSE06": 1.18, "HISS": 1.31, "TASK": 0.7, "r²SCAN": 0.8}, "against Si₀.₇₅Ge₀.₂₅": {"over the conduction edge": ["HSE06", "HISS", "r²SCAN"], "in the gap": ["TASK"]}, "in_HSE06": {"both_charges_can_be_the_lowest": false, "mass_weighted_distortion_angstrom_root_u": 4.9, "note": "The two charges differ in their bonds, so the distortion and any relaxation energy include that rebonding, which may have a barrier.", "from the edges of Si₀.₇₅Ge₀.₂₅, eV": {"over_valence": 1.18, "under_conduction": -0.17}, "from the edges of amorphous SiO₂, eV": {"over_valence": 5.28, "under_conduction": 2.19}, "eV in a cell of twice the area": 1.18}}, {"charges": "+1/−1", "eV": {"HSE06": 0.52, "HISS": 0.72, "TASK": 0.11, "r²SCAN": 0.19}, "against Si₀.₇₅Ge₀.₂₅": {"in the gap": ["HSE06", "HISS", "TASK", "r²SCAN"]}, "in_HSE06": {"both_charges_can_be_the_lowest": true, "note": "The two charges differ in their bonds, so the distortion and any relaxation energy include that rebonding, which may have a barrier.", "from the edges of Si₀.₇₅Ge₀.₂₅, eV": {"over_valence": 0.52, "under_conduction": 0.49}, "from the edges of amorphous SiO₂, eV": {"over_valence": 4.62, "under_conduction": 2.85}, "eV in a cell of twice the area": 0.53}}, {"charges": "0/−1", "eV": {"HSE06": -0.15, "HISS": 0.14, "TASK": -0.49, "r²SCAN": -0.42}, "against Si₀.₇₅Ge₀.₂₅": {"under the valence edge": ["HSE06", "TASK", "r²SCAN"], "in the gap": ["HISS"]}, "in_HSE06": {"both_charges_can_be_the_lowest": false, "note": "The two charges differ in their bonds, so the distortion and any relaxation energy include that rebonding, which may have a barrier.", "from the edges of Si₀.₇₅Ge₀.₂₅, eV": {"over_valence": -0.15, "under_conduction": 1.16}, "from the edges of amorphous SiO₂, eV": {"over_valence": 3.95, "under_conduction": 3.52}, "eV in a cell of twice the area": -0.12}}], "U = E(q+1) + E(q−1) − 2E(q), in eV, by q": {"0": {"HSE06": -1.33, "HISS": -1.17, "TASK": -1.19, "r²SCAN": -1.22}}, "charge_states": [{"charge": "+1", "formation_energy_eV": {"HSE06": 1.23, "HISS": 1.08, "r²SCAN": 1.53}, "in_HSE06": {"net_spin_moment_mu_B": 0, "atoms": [{"atom": "H213", "bonds_angstrom": {"O162": 1.001}, "iao_charge": 0.42}], "new_bonds_angstrom": {"O162–H213": 1.0}, "largest_move_of_a_host_atom_angstrom": {"within 5 Å": 0.34, "beyond": 0.13}, "included_correction_for_periodic_images_eV": 0.14, "near_atoms_angstrom": {"O173": [-1.37, 1.27, 1.46], "O153": [-0.22, -2.26, -0.94], "O181": [0.98, 2.32, -0.98], "O149": [2.05, -1.78, 0.37], "O203": [0.84, 0.34, -2.64], "O177": [0.87, 0.92, 2.75], "H213": [2.78, -0.96, -1.0], "Si132": [0.42, 1.92, -2.43], "Si135": [1.11, -2.95, -0.33], "Si122": [-0.61, 1.53, 2.87], "O152": [-3.3, 0.3, 0.05], "Si116": [-2.98, 1.22, 1.3], "Si134": [-1.56, -2.62, -1.79], "O187": [2.57, 2.17, 1.21], "O198": [-1.16, 2.19, -2.59], "O184": [-2.84, -1.75, -1.35], "Si115": [1.92, 3.13, 0.08], "O162": [3.2, -0.69, -1.87]}}, "change of HSE06's formation energy in a cell of twice the area, eV": 0.0, "higher_forms_without_the_electronic_search": {"r²SCAN": [{"eV_higher": 0.05, "net_spin_moment_mu_B": 0, "new_bonds_angstrom": {"O149–H213": 1.02}}, {"eV_higher": 0.25, "net_spin_moment_mu_B": 0, "new_bonds_angstrom": {"O153–H213": 1.0}}, {"eV_higher": 0.29, "net_spin_moment_mu_B": 0, "new_bonds_angstrom": {"O203–H213": 1.0}}]}}, {"charge": "0", "formation_energy_eV": {"HSE06": 2.41, "HISS": 2.39, "r²SCAN": 2.33}, "in_HSE06": {"net_spin_moment_mu_B": 1, "atoms": [{"atom": "H213", "bonds_angstrom": {}, "iao_charge": 0.0}], "largest_move_of_a_host_atom_angstrom": {"within 5 Å": 0.12, "beyond": 0.07}, "hirshfeld_spins": {"H213": 0.8}, "hyperfine_couplings_MHz": [{"atom": "H213", "isotope": "H-1", "isotropic": 1468.7, "principal_values": [1466.4, 1469.1, 1470.4]}, {"atom": "O173", "isotope": "O-17", "isotropic": -17.9, "principal_values": [-23.0, -15.4, -15.3]}, {"atom": "O153", "isotope": "O-17", "isotropic": -16.6, "principal_values": [-21.5, -14.2, -14.1]}, {"atom": "O181", "isotope": "O-17", "isotropic": -10.2, "principal_values": [-14.5, -8.1, -8.0]}], "localised_orbitals": [{"eV": -2.86, "spin": "up", "filling": 1.0, "share_on_the_near_atoms": 0.87, "largest_shares": {"H213": 0.71}}], "included_correction_for_periodic_images_eV": 0.0, "near_atoms_angstrom": {"H213": [0.0, 0.0, 0.0], "O173": [-1.42, 1.44, 1.51], "O153": [-0.27, -2.37, -0.93], "O181": [0.96, 2.34, -0.99], "O149": [1.86, -1.94, 0.6], "O203": [0.86, 0.39, -2.71], "O177": [0.84, 0.97, 2.74], "O152": [-3.13, 0.26, 0.03], "Si132": [0.42, 1.93, -2.45], "Si135": [1.07, -3.02, -0.31], "Si122": [-0.62, 1.58, 2.9], "Si116": [-3.0, 1.22, 1.28], "O187": [2.61, 2.11, 1.18], "Si134": [-1.61, -2.68, -1.8], "O198": [-1.16, 2.21, -2.62], "Si115": [1.9, 3.09, 0.09], "O184": [-2.88, -1.79, -1.4]}}, "change of HSE06's formation energy in a cell of twice the area, eV": 0.0}, {"charge": "−1", "formation_energy_eV": {"HSE06": 2.26, "HISS": 2.53, "r²SCAN": 1.91}, "in_HSE06": {"net_spin_moment_mu_B": 0, "atoms": [{"atom": "H213", "bonds_angstrom": {"Si132": 1.503}, "iao_charge": -0.26}], "new_bonds_angstrom": {"Si132–H213": 1.5}, "largest_move_of_a_host_atom_angstrom": {"within 5 Å": 0.53, "beyond": 0.37}, "localised_orbitals": [{"eV": -1.46, "spin": "both", "filling": 1.0, "share_on_the_near_atoms": 0.46, "largest_shares": {"H213": 0.24, "O198": 0.08, "O181": 0.05}}, {"eV": -1.44, "spin": "both", "filling": 1.0, "share_on_the_near_atoms": 0.43, "largest_shares": {"H213": 0.23, "O198": 0.08, "O181": 0.05}}], "included_correction_for_periodic_images_eV": 0.12, "near_atoms_angstrom": {"H213": [-0.76, 1.06, -1.32], "O173": [-1.33, 1.24, 1.44], "O153": [-0.11, -2.23, -0.97], "O149": [1.93, -1.87, 0.63], "O181": [1.11, 2.37, -1.02], "O203": [0.83, 0.23, -2.73], "Si132": [0.18, 1.73, -2.28], "O177": [0.91, 0.97, 2.77], "Si135": [1.16, -2.94, -0.3], "Si122": [-0.57, 1.54, 2.83], "O184": [-2.65, -1.5, -1.32], "Si134": [-1.47, -2.46, -1.8], "Si116": [-2.92, 1.36, 1.22], "O152": [-3.42, 0.52, -0.01], "O187": [2.65, 2.22, 1.22], "Si115": [1.94, 3.15, 0.06], "O198": [-1.19, 2.53, -3.02]}}, "change of HSE06's formation energy in a cell of twice the area, eV": 0.03, "higher_forms_without_the_electronic_search": {"r²SCAN": [{"eV_higher": 0.3, "net_spin_moment_mu_B": 0, "new_bonds_angstrom": {"Si134–H213": 1.5}}, {"eV_higher": 0.47, "net_spin_moment_mu_B": 0, "new_bonds_angstrom": {"Si129–H213": 1.52}}, {"eV_higher": 0.64, "net_spin_moment_mu_B": 0, "new_bonds_angstrom": {"Si124–H213": 1.5}}, {"eV_higher": 0.77, "net_spin_moment_mu_B": 0, "new_bonds_angstrom": {"Si135–H213": 1.52}}]}}], "agreement_of_the_functionals": {"formation_energies_of_one_sign": "3 of 3"}, "run_times": ["r²SCAN relaxation in our DFT code, 27 runs (212 to 213 atoms): 55 to 578 s each on 16 vCPUs (AMD EPYC, AMD EPYC 9755, Intel Xeon).", "search of the defect's forms with the learned potential PET-MAD, 2 runs (213 atoms): 272 to 382 s each on 16 vCPUs (Intel Xeon).", "r²SCAN single point with a search for lower states in our DFT code, 4 runs (212 to 213 atoms): 92 to 175 s each on 16 vCPUs (AMD EPYC, Intel Xeon).", "r²SCAN rough single points on the proposed forms in our DFT code, 7 runs (213 atoms): 75 to 184 s each on 16 vCPUs (AMD EPYC, Intel Xeon).", "relaxations with a learned potential, and not DFT, 6 runs (213 atoms): 6 to 20 s each on one shared H100.", "HSE06 relaxation in our DFT code, 4 runs (212 to 213 atoms): 258 to 1,333 s each on 16 vCPUs (AMD EPYC, AMD EPYC 9755, Intel Xeon).", "HSE06 single point with a search for lower states in our DFT code (212 atoms): 30 s on one H200.", "HSE06 single point with a search for lower states in our DFT code, 3 runs (213 atoms): 482 to 904 s each on 32 vCPUs (AMD EPYC, Intel Xeon).", "HISS single point with a search for lower states in our DFT code, 3 runs (213 atoms): 754 to 819 s each on 32 vCPUs (AMD EPYC 9755).", "HISS single point with a search for lower states in our DFT code (212 atoms): 56 s on one H200.", "TASK single point with a search for lower states in our DFT code, 4 runs (212 to 213 atoms): 88 to 291 s each on 16 vCPUs (AMD EPYC, Intel Xeon).", "HSE06 relaxation in our DFT code, 4 runs (424 to 425 atoms): 31 to 65 s each on one H100."]}